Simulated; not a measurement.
{"title": "Diffusion of Na through TiC, by Ti vacancies", "series": ["Guests in TiC, on the Ti site", "Na in conducting carbides, on a metal's site"], "method": "Plane-wave PAW DFT in our DFT code, in a neutral periodic cell of the ideal crystal, of fixed size, at 0 K, with no zero-point energy or spin–orbit coupling. The learned potentials PET-MAD-S 1.6 and PET-OMat-S 1.0 proposed starting structures, and give none of the values. r²SCAN relaxed them with quicker settings: a 2×2×2 k-mesh, a smearing of 0.2 eV, coarser grids, larger cores for a host's late metals, and plane waves that fade out around 390 eV. r²SCAN's energies are single points at those structures, on a 6×6×6 mesh (interpolated from a coarser one) with that cutoff at 390 eV and a search for lower electronic and magnetic states, and are extrapolated from a smearing of 0.1 eV to none. PBEsol, RPBE and optB86b-vdW gave single points on the coarse mesh, with spin only where r²SCAN has moments and with those structures stretched to each one's own lattice, and take r²SCAN's correction for the mesh.", "search": "As the barrier was high, each potential led a search of its own. In the one that is kept, the potential found 118 forms and tried 369 paths between them. Over both, r²SCAN made 104 relaxations, screened the saddles that could matter by single points, and made 87 climbing-image elastic bands, from bent starts. No saddle's vibrations were calculated. The search allows one vacancy, within 5.6 Å of the guest, and at most one host atom on a wrong site, so it leaves out clusters of vacancies. This is diffusion through the perfect lattice, while in a real film grain boundaries are often much faster.", "definitions": "The migration barrier is the highest saddle of the lowest path found on which the guest can travel without end, over the defect's lowest form. The pair has to travel as a whole, so the vacancy must also get round the guest, or leave it and come back. A binding energy is positive where the two attract. The activation energies are the highest saddle over the lone guest on its site, with and without the cost of making the vacancy, and hold at low temperature while few guests are paired. But where a vacancy costs less than the binding energy, most guests on these sites are paired in equilibrium, so the one with equilibrium vacancies counts from the pair, and equals the migration barrier. Clusters aren't allowed for. A guest that prefers another sort of site has to pay that difference too. A removed host atom goes to a reservoir at either of two limits. Each is where the host meets that pure element (hexagonal close-packed Ti; diamond) or, if that comes first, where the other element's vacancies cost nothing. Each method has its own limits, which are named as in r²SCAN. These are outer bounds, which ignore antisites, the host's other compounds and any that the guest would form. A relaxation volume is by how much the defect would swell a free crystal, and directions are on the conventional cell's three axes.", "known_errors": "Against measurements, the main method's activation energies with equilibrium vacancies, taken at a pure element's chemical potential or midway between the two and not at these records' narrower limits, were 51% off on average (2.25 eV, and at worst 101% too high, for Mo in MoSi₂) for 10 cases in TiC, ZrC, NbC, NiAl, MoSi₂, TiSi₂, CoSi₂ and TiN, and 9 were too high. That misses our mark for the values. The other functionals erred alike. The cell's size and the search's limits explain a part. The rest, which wasn't tested, is probably that real samples are off stoichiometry, and diffuse by clusters of defects or along boundaries. So diffusion in a real film may be many decades faster. The barrier wasn't checked apart from the other terms. In tests, a final mesh 1.6 times as dense moved 9 barriers by 0.01 eV on average (0.4% of their size, and 0.03 eV at most), and 21 vacancies' formation energies by 0.03 eV on average (1.4% of their size, and 0.13 eV at most). Cells of twice the size moved 14 barriers by 0.09 eV on average (3.0% of their size, and 0.39 eV at most), and 12 vacancies' formation energies by 0.07 eV on average (2.3% of their size, and 0.29 eV at most). VASP in our DFT code's place moved 7 barriers by 0.01 eV on average (0.3% of their size, and 0.02 eV at most), and 4 vacancies' formation energies by 0.01 eV on average (0.3% of their size, and 0.02 eV at most). The search can miss a lower path or form. Of 53 routes that a test searched again, twice as hard and with other potentials, 4 ended with a saddle or a resting form over 0.1 eV lower, and 2 with one that much higher, by up to 23% of the barrier. Binding energies are less sure in proportion. The denser mesh moved 7 of them by 0.03 eV on average (9% of their size, and 0.06 eV at most), and the larger cells moved 10 by 0.04 eV (10%, and 0.14 eV at most).", "doubts": ["Some of these results are doubtful; see the notes after them."], "host": {"name": "TiC", "structure": "rock salt", "space_group": "Fm-3m (225)", "r²SCAN lattice constants, Å": [4.328, 4.328, 4.328], "r²SCAN bulk modulus, GPa": 263, "supercell": "128 sites, at least 12.24 Å from their images", "formation energy, eV per atom": {"r²SCAN": -1.04, "PBEsol": -0.93, "RPBE": -0.88, "optB86b-vdW": -0.97}, "r²SCAN mean Bader charges, e": {"Ti": 1.79, "C": -1.79}, "r²SCAN chemical potentials, in eV from the pure elements'": {"Ti-rich (where C vacancies cost nothing)": {"Ti": -1.29, "C": -0.8}, "C-rich": {"Ti": -2.09, "C": 0.0}}}, "values": {"migration barrier, eV": {"r²SCAN": 4.72, "PBEsol": 4.84, "RPBE": 4.19, "optB86b-vdW": 4.71}, "vacancy's formation energy, eV": {"against pure Ti": {"r²SCAN": 6.41, "PBEsol": 5.8, "RPBE": 5.31, "optB86b-vdW": 6.28}, "Ti-rich (where C vacancies cost nothing)": {"r²SCAN": 5.12, "PBEsol": 4.61, "RPBE": 4.05, "optB86b-vdW": 5.2}, "C-rich": {"r²SCAN": 4.32, "PBEsol": 3.94, "RPBE": 3.55, "optB86b-vdW": 4.34}}, "activation energy with equilibrium vacancies, eV": {"Ti-rich (where C vacancies cost nothing)": {"r²SCAN": 7.54, "PBEsol": 7.09, "RPBE": 6.02, "optB86b-vdW": 7.67}, "C-rich": {"r²SCAN": 6.74, "PBEsol": 6.42, "RPBE": 5.52, "optB86b-vdW": 6.81}}, "the lone vacancy": "It rebuilds itself, which gains 3.09 eV in r²SCAN with the quicker settings. Empty or shared sites: Ti, C, C. An atom of C lies off the sites, 1.49 Å from an atom of C. An atom of C lies off the sites, 1.49 Å from an atom of C.", "binding energy of the lowest pair, eV": {"r²SCAN": 2.3, "PBEsol": 2.35, "RPBE": 2.21, "optB86b-vdW": 2.24}, "activation energy at a fixed concentration of vacancies, eV": {"r²SCAN": 2.41, "PBEsol": 2.48, "RPBE": 1.97, "optB86b-vdW": 2.47}, "the path's highest hop that moves the guest": {"in which": "an atom of C moves 1.96 Å, an atom of C moves 1.96 Å and the guest moves 1.33 Å", "its top over the lowest pair, eV": {"r²SCAN": 4.72, "PBEsol": 4.84, "RPBE": 4.19, "optB86b-vdW": 4.71}}, "directions": "That barrier is for travel in all three dimensions.", "agreement": "r²SCAN, PBEsol, RPBE and optB86b-vdW put the migration barrier from 4.19 to 4.84 eV, a spread of 14% of r²SCAN's value."}, "rates": {"about": "Each is log₁₀ of a rate in s⁻¹, as ν exp(−E/kT) with that functional's energy. ν is 11 THz, the frequency in a sine-shaped well of the limiting hop's r²SCAN height, length and mass. That leaves out the entropy and the number of equivalent hops, which can add two or more decades, and an error of 0.1 eV is 0.75 decades at 400 °C.", "one pair's passages over the highest saddle": {"100 °C": {"r²SCAN": -50.7, "PBEsol": -52.3, "RPBE": -43.5, "optB86b-vdW": -50.6}, "400 °C": {"r²SCAN": -22.3, "PBEsol": -23.2, "RPBE": -18.3, "optB86b-vdW": -22.2}, "800 °C": {"r²SCAN": -9.1, "PBEsol": -9.7, "RPBE": -6.6, "optB86b-vdW": -9.1}}}, "the lowest form, in r²SCAN": {"form": "The guest is on a site of Ti, 0.36 Å from its centre. Empty or shared sites: C (1.9 Å from the guest), C (1.9 Å from the guest), Ti (2.7 Å from the guest). An atom of C (3.1 Å from the guest) lies off the sites, 1.5 Å from an atom of C. An atom of C (3.2 Å from the guest) lies off the sites, 1.47 Å from an atom of C.", "guest's nearest atoms' distances, Å": {"C": [2.29, 2.29, 2.49, 2.49]}, "guest's Bader charge, e": 0.79, "guest's Bader volume, Å³": 7.5, "guest's moment, μB": 0.0, "relaxation volume, Å³": 3.3, "atoms around the guest (x y z from it, Å)": "C -2.27 -0.21 -0.21; C 2.27 -0.21 -0.21; C 0.00 -0.23 -2.48; C 0.00 -2.48 -0.22; Ti -2.31 1.88 -0.26; Ti 2.29 1.91 -0.26; Ti 2.32 -0.26 1.88; Ti -2.30 -0.28 1.91; C 0.56 2.54 1.69; Ti 0.00 -2.56 1.88; Ti 0.00 1.88 -2.56; C -0.55 1.87 2.52; Ti 2.13 -0.24 -2.39; Ti -2.14 -2.40 -0.24; Ti 2.14 -2.40 -0.24; Ti -2.14 -0.24 -2.40; C -1.90 1.84 1.94; C 1.93 1.95 1.85; Ti 0.00 -2.38 -2.38"}, "the highest saddle, in r²SCAN": {"on a hop in which": "an atom of C moves 1.96 Å, an atom of C moves 1.96 Å and the guest moves 1.33 Å", "guest's nearest atoms' distances, Å": {"C": [2.2, 2.34, 2.42, 2.53, 2.53, 2.56, 2.7, 2.84], "Ti": [2.49, 2.68, 2.83]}, "guest's Bader charge, e": 0.77, "guest's Bader volume, Å³": 6.9, "guest's moment, μB": 0.0, "relaxation volume, Å³": 14.7, "atoms around the guest (x y z from it, Å)": "C -0.06 1.83 1.21; C -0.09 0.95 2.13; C -0.98 1.84 -1.24; Ti 2.32 -0.84 -0.38; C -2.08 1.34 -0.49; C 2.15 1.28 -0.37; C -0.94 -1.63 1.73; Ti -2.49 -0.91 -0.46; C -0.24 1.34 -2.33; Ti -0.14 -0.86 -2.70; C -2.07 -0.88 1.73; C 2.14 -0.82 1.73; Ti 2.14 1.30 1.76; Ti -0.15 -3.09 -0.42; Ti -2.30 1.43 1.83; C -0.21 -2.77 1.76; C 2.02 -0.81 -2.52; Ti 2.07 1.32 -2.48"}, "path": {"about": "Energies here are r²SCAN's with the quicker settings, over form A, which is the lowest with the final ones. These hops can be repeated without end, and each round advances the guest by 1.53 Å along [1 1 0] on average.", "forms": {"A": {"energy, eV": 0.0, "form": "The guest is on a site of Ti, 0.36 Å from its centre. Empty or shared sites: C (1.9 Å from the guest), C (1.9 Å from the guest), Ti (2.7 Å from the guest). An atom of C (3.1 Å from the guest) lies off the sites, 1.5 Å from an atom of C. An atom of C (3.2 Å from the guest) lies off the sites, 1.47 Å from an atom of C."}, "B": {"energy, eV": 1.47, "form": "The guest is on a site of Ti, 0.17 Å from its centre. Empty or shared sites: C (2.0 Å from the guest), Ti (3.0 Å from the guest), C (4.7 Å from the guest). An atom of C (2.6 Å from the guest) lies off the sites, 1.45 Å from an atom of C. An atom of C (2.9 Å from the guest) lies off the sites, 1.45 Å from an atom of C."}, "C": {"energy, eV": 1.8, "form": "The guest is on a site of Ti, 0.24 Å from its centre. Empty or shared sites: C (1.9 Å from the guest), Ti (2.9 Å from the guest), C (4.6 Å from the guest). An atom of C (3.0 Å from the guest) lies off the sites, 1.45 Å from an atom of C. An atom of C (3.4 Å from the guest) lies off the sites, 1.49 Å from an atom of C."}, "D": {"energy, eV": 1.87, "form": "The guest is on a site of Ti, 0.34 Å from its centre. Empty or shared sites: C (1.9 Å from the guest), C (2.0 Å from the guest), C (4.5 Å from the guest). An atom of C (3.2 Å from the guest) stands on a site of Ti. An atom of C (2.8 Å from the guest) lies off the sites, 1.46 Å from an atom of C. An atom of C (3.4 Å from the guest) lies off the sites, 1.5 Å from an atom of C."}, "E": {"energy, eV": 3.25, "form": "The guest is on a site of Ti, 0.38 Å from its centre. Empty or shared sites: C (1.9 Å from the guest), C (1.9 Å from the guest), Ti (2.7 Å from the guest), C (3.4 Å from the guest). An atom of C (3.2 Å from the guest) lies off the sites, 1.46 Å from an atom of C. An atom of C (3.3 Å from the guest) lies off the sites, 1.51 Å from an atom of C. An atom of C (3.4 Å from the guest) lies off the sites, 1.48 Å from an atom of C."}, "F": {"energy, eV": 2.91, "form": "The guest is on a site of Ti, 0.37 Å from its centre. Empty or shared sites: C (1.9 Å from the guest), C (1.9 Å from the guest), Ti (2.7 Å from the guest), C (3.5 Å from the guest). An atom of C (3.0 Å from the guest) lies off the sites, 1.45 Å from an atom of C. An atom of C (3.2 Å from the guest) lies off the sites, 1.46 Å from an atom of C. An atom of C (3.3 Å from the guest) lies off the sites, 1.5 Å from an atom of C."}, "G": {"energy, eV": 3.9, "form": "The guest is on a site of Ti, 0.21 Å from its centre. Empty or shared sites: C (2.0 Å from the guest), C (2.1 Å from the guest), Ti (2.9 Å from the guest), Ti (3.1 Å from the guest), C (3.7 Å from the guest). An atom of Ti (2.6 Å from the guest) lies off the sites, 1.98 Å from an atom of C. An atom of C (3.2 Å from the guest) lies off the sites, 1.54 Å from an atom of C. An atom of C (3.2 Å from the guest) lies off the sites, 1.46 Å from an atom of C. An atom of C (4.2 Å from the guest) lies off the sites, 1.51 Å from an atom of C."}, "H": {"energy, eV": 4.13, "form": "The guest is on a site of Ti, 0.17 Å from its centre. Empty or shared sites: C (2.0 Å from the guest), C (2.1 Å from the guest), Ti (2.9 Å from the guest), Ti (3.0 Å from the guest), C (3.6 Å from the guest), C (4.8 Å from the guest). An atom of Ti (2.8 Å from the guest) lies off the sites, 2.12 Å from an atom of C. An atom of C (3.2 Å from the guest) lies off the sites, 1.42 Å from an atom of C. An atom of C (3.2 Å from the guest) lies off the sites, 1.46 Å from an atom of C. An atom of C (3.5 Å from the guest) lies off the sites, 1.51 Å from an atom of C. An atom of C (3.7 Å from the guest) lies off the sites, 1.5 Å from an atom of C."}, "I": {"energy, eV": 3.94, "form": "The guest is on a site of Ti, 0.23 Å from its centre. Empty or shared sites: C (2.0 Å from the guest), C (2.0 Å from the guest), C (2.1 Å from the guest), Ti (2.9 Å from the guest), Ti (2.9 Å from the guest), C (3.5 Å from the guest). An atom of Ti (2.7 Å from the guest) lies off the sites, 2.09 Å from an atom of C. An atom of C (3.2 Å from the guest) lies off the sites, 1.42 Å from an atom of C. An atom of C (3.2 Å from the guest) lies off the sites, 1.45 Å from an atom of C. An atom of C (3.2 Å from the guest) lies off the sites, 1.45 Å from an atom of C. An atom of C (3.2 Å from the guest) lies off the sites, 1.42 Å from an atom of C."}, "J": {"energy, eV": 0.21, "form": "The guest is on a site of Ti, 0.19 Å from its centre. Empty or shared sites: C (2.0 Å from the guest), Ti (2.9 Å from the guest), C (4.7 Å from the guest). An atom of C (2.7 Å from the guest) lies off the sites, 1.44 Å from an atom of C. An atom of C (3.3 Å from the guest) lies off the sites, 1.49 Å from an atom of C."}, "K": {"energy, eV": 1.78, "form": "The guest lies off the sites, 0.87 Å from the nearest. Empty or shared sites: Ti (0.9 Å from the guest), C (1.4 Å from the guest), Ti (2.7 Å from the guest), C (3.0 Å from the guest), C (4.7 Å from the guest). An atom of C (2.1 Å from the guest) lies off the sites, 1.43 Å from an atom of C. An atom of C (2.6 Å from the guest) lies off the sites, 1.46 Å from an atom of C. An atom of C (3.0 Å from the guest) lies off the sites, 1.49 Å from an atom of C."}, "L": {"energy, eV": 1.6, "form": "The guest lies off the sites, 0.99 Å from the nearest. Empty or shared sites: Ti (1.0 Å from the guest), C (1.3 Å from the guest), Ti (2.3 Å from the guest), C (3.1 Å from the guest), C (4.2 Å from the guest). An atom of C (2.2 Å from the guest) lies off the sites, 1.43 Å from an atom of C. An atom of C (2.3 Å from the guest) lies off the sites, 1.48 Å from an atom of C. An atom of C (2.7 Å from the guest) lies off the sites, 1.49 Å from an atom of C."}, "M": {"energy, eV": 1.66, "form": "The guest lies off the sites, 1.0 Å from the nearest. Empty or shared sites: Ti (1.0 Å from the guest), C (1.2 Å from the guest), Ti (2.3 Å from the guest), C (3.1 Å from the guest), C (4.2 Å from the guest). An atom of C (2.2 Å from the guest) lies off the sites, 1.43 Å from an atom of C. An atom of C (2.3 Å from the guest) lies off the sites, 1.47 Å from an atom of C. An atom of C (2.7 Å from the guest) lies off the sites, 1.49 Å from an atom of C."}}, "hops": [{"from": "A", "to": "B", "in which": "an atom of C moves 1.91 Å, an atom of C moves 1.88 Å and an atom of C moves 1.18 Å", "top, eV": 3.19}, {"from": "B", "to": "C", "in which": "an atom of C moves 1.01 Å", "top, eV": 2.01}, {"from": "C", "to": "D", "in which": "an atom of C moves 1.75 Å", "top, eV": 3.57}, {"from": "D", "to": "E", "in which": "an atom of C moves 1.68 Å and an atom of C moves 1.22 Å", "top, eV": 3.55}, {"from": "E", "to": "F", "in which": "an atom of C moves 1.0 Å", "top, eV": 3.49}, {"from": "F", "to": "G", "in which": "an atom of C moves 1.52 Å", "top, eV": 4.35}, {"from": "G", "to": "H", "in which": "an atom of C moves 1.09 Å", "top, eV": 4.55}, {"from": "H", "to": "I", "in which": "an atom of C moves 1.28 Å and an atom of C moves 1.12 Å", "top, eV": 4.29}, {"from": "I", "to": "H", "in which": "an atom of C moves 1.28 Å and an atom of C moves 1.12 Å", "top, eV": 4.29}, {"from": "H", "to": "G", "in which": "an atom of C moves 1.09 Å", "top, eV": 4.55}, {"from": "G", "to": "F", "in which": "an atom of C moves 1.52 Å", "top, eV": 4.35}, {"from": "F", "to": "E", "in which": "an atom of C moves 1.0 Å", "top, eV": 3.49}, {"from": "E", "to": "D", "in which": "an atom of C moves 1.68 Å and an atom of C moves 1.22 Å", "top, eV": 3.55}, {"from": "D", "to": "C", "in which": "an atom of C moves 1.75 Å", "top, eV": 3.57}, {"from": "C", "to": "B", "in which": "an atom of C moves 1.01 Å", "top, eV": 2.01}, {"from": "B", "to": "A", "in which": "an atom of C moves 1.91 Å, an atom of C moves 1.88 Å and an atom of C moves 1.18 Å", "top, eV": 3.19}, {"from": "A", "to": "J", "in which": "an atom of C moves 2.65 Å", "top, eV": 1.75}, {"from": "J", "to": "K", "in which": "an atom of C moves 2.12 Å", "top, eV": 3.63}, {"from": "K", "to": "L", "in which": "an atom of C moves 1.82 Å", "top, eV": 3.0}, {"from": "L", "to": "M", "in which": "an atom of C moves 1.77 Å", "top, eV": 2.95}, {"from": "M", "to": "M", "in which": "an atom of C moves 1.96 Å, an atom of C moves 1.96 Å and the guest moves 1.33 Å", "top, eV": 4.73}, {"from": "M", "to": "L", "in which": "an atom of C moves 1.77 Å", "top, eV": 2.95}, {"from": "L", "to": "K", "in which": "an atom of C moves 1.82 Å", "top, eV": 3.0}, {"from": "K", "to": "J", "in which": "an atom of C moves 2.12 Å", "top, eV": 3.63}, {"from": "J", "to": "A", "in which": "an atom of C moves 2.65 Å", "top, eV": 1.75}]}, "notes_on_the_results": {"doubts": ["The search stopped with hops still untried that might give a lower path."]}, "run_times": ["r²SCAN relaxation of the perfect supercell, in our DFT code (128 atoms): 61 s on 16 vCPUs (AMD EPYC).", "r²SCAN single points at the full cutoff, on the fine mesh with a search for lower electronic states, and on the coarse mesh, in our DFT code, 3 runs (127 to 128 atoms): 281 to 355 s each on 32 vCPUs (AMD EPYC).", "single points in PBEsol, RPBE, optB86b-vdW, in our DFT code, 3 runs (127 to 128 atoms): 92 to 478 s each on 8 vCPUs (AMD EPYC, Intel Xeon).", "relaxations of a reference crystal or molecule in each functional, in our DFT code, 8 runs (2 to 8 atoms): 4 to 18 s each on 8 vCPUs (AMD EPYC).", "a search for forms and paths with the learned potential PET-OMat-S 1.0, which only proposes structures (127 atoms): 7,795 s on 8 vCPUs (AMD EPYC).", "a stretch of the search for the lowest path, which is many r²SCAN relaxations and elastic bands, in our DFT code, 6 runs (127 atoms): 73 to 3,314 s each on 16 vCPUs (AMD EPYC, Intel Xeon).", "a search for forms and paths with the learned potential PET-MAD-S 1.6, which only proposes structures (127 atoms): 18,023 s on 8 vCPUs (AMD EPYC).", "a stretch of the search for the lowest path, which is many r²SCAN relaxations and elastic bands, in our DFT code (127 atoms): 1,471 s on one H100.", "r²SCAN single points at the full cutoff, on the fine mesh with a search for lower electronic states, and on the coarse mesh, in our DFT code, 4 runs (127 atoms): 34 to 44 s each on one H100.", "single points in PBEsol, RPBE, optB86b-vdW, in our DFT code (127 atoms): 33 s on one H100.", "a search for single sites' forms with the learned potential PET-OMat-S 1.0, which only proposes structures, 2 runs (127 to 128 atoms): 70 to 456 s each on 4 vCPUs (AMD EPYC).", "r²SCAN relaxations of one site, in our DFT code, 2 runs (127 to 128 atoms): 465 to 619 s each on 8 vCPUs (AMD EPYC, Intel Xeon)."]}